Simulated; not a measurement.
{"formula": "Li2InPaBr8", "space_group": "P2/m", "property": "relaxed structure and formation energy", "method": {"name": "r²SCAN+rVV10", "program": "dft", "known_error": "On compounds of Pa to Cm in our tests, with or without rVV10, it missed over 50 measured formation enthalpies by 0.07 to 0.08 eV per atom and 147 volumes by 2.2% on average. Its competing phases and elements may have used any of our builds. Put on one zero, their energies agreed within 0.13 meV per atom in nine of ten, but about one magnetic run in fifty ended in another state."}, "notes": ["The values with spin–orbit coupling rest on a further run, with no atom moved. All the others leave it out. With Pa to Cm we haven't tested the coupling's effect on the formation energy against measurement, and it can differ much between functionals and between programs.", "The hull is built from a list of measured and predicted phases of these elements, in the same method. Most of those were relaxed by a learned potential and then loosely by DFT, which in a few left the potential's cell as it was.", "In our tests the cohesive energies of Th to Cm missed by up to 1 eV per atom.", "A label such as Br1 counts that element's sites, in the structure's order.", "Our list of phases has no other structure of this formula, so none was compared.", "Few compounds of Pa have been made, so a missing competing phase is likelier than usual.", "Protactinium has no stable isotope, so this crystal is radioactive.", "Where empty 5f levels set the gap, that in r²SCAN+rVV10 can be far narrower than a hybrid functional's, and we haven't tested it against measurement.", "With spin–orbit coupling a gap in r²SCAN+rVV10 is usually too narrow, so it needn't be nearer the real one than the gap without."], "caution": "Some of these results are doubtful; see the notes after them.", "structure": {"cell": {"a": 6.428, "b": 9.269, "c": 6.617, "beta": 97.13}, "sites": [["Li", "2i", 0, 0.1712, 0], ["In", "1g", 0.5, 0, 0.5], ["Pa", "1h", 0.5, 0.5, 0.5], ["Br", "2m", 0.2106, 0, 0.8319], ["Br", "2n", 0.2565, 0.5, 0.8003], ["Br", "4o", 0.2568, 0.2854, 0.3123]], "relaxed_in": "r²SCAN+rVV10", "before_relaxation": {"source": "a calculated one from the Alexandria database", "space_group": "P2/m", "cell": {"a": 6.726, "b": 9.575, "c": 6.794, "beta": 98.59}, "sites": [["Li", "2i", 0, 0.1619, 0], ["In", "1g", 0.5, 0, 0.5], ["Pa", "1h", 0.5, 0.5, 0.5], ["Br", "2m", 0.1945, 0, 0.8207], ["Br", "2n", 0.2546, 0.5, 0.7755], ["Br", "4o", 0.2728, 0.2922, 0.2971]]}}, "values": {"formation_energy_eV_per_atom": -1.421, "energy_above_hull_meV_per_atom": 100, "cohesive_energy_eV_per_atom": 3.47, "band_gap_eV": 0.48, "gap_is_direct": false, "least_direct_gap_eV": 0.49, "density_g_per_cm3": 4.24, "volume_Å3_per_atom": 32.6, "magnetic_order": "none", "formation_energy_with_spin_orbit_eV_per_atom": -1.424, "band_gap_with_spin_orbit_eV": 0.33, "least_direct_gap_with_spin_orbit_eV": 0.36, "dimensions_of_bonding": 3, "is_polar": false, "nearest_neighbours_Å": {"Li–Br": 2.44, "Pa–Br": 2.68, "In–Br": 3.05}, "neighbours": {"Li": "4 Br (2 at 2.44 and 2 at 2.70 Å) [LiBr₄, with angles of 99, 103, 106 and 134°]", "In": "6 Br (2 at 3.05 and 4 at 3.24 Å) [InBr₆ octahedron, angles 71 to 109°]", "Pa": "6 Br (2 at 2.68 and 4 at 2.73 Å) [PaBr₆ octahedron, angles 87 to 93°]", "Br1": "2 Li at 2.44 Å (81° apart) and 1 In at 3.05 Å", "Br2": "1 Pa at 2.68 Å", "Br3": "1 Li at 2.70 Å, 1 Pa at 2.73 Å and 1 In at 3.24 Å"}, "shortest_distances_of_other_pairs_Å": {"Li–Li": 3.17}, "lowest_mixture_of_other_formulas": [{"formula": "Li2PaBr6", "space_group": "P-31c", "share_of_atoms": 0.562, "formation_energy_eV_per_atom": -1.72, "structure_is_by_analogy": true}, {"formula": "In2PaBr6", "space_group": "P2_1/c", "share_of_atoms": 0.188, "formation_energy_eV_per_atom": -1.282, "structure_is_from": "Alexandria"}, {"formula": "InBr3", "space_group": "C2/m", "share_of_atoms": 0.167, "formation_energy_eV_per_atom": -1.007, "structure_is_from": "the Materials Project"}, {"formula": "LiBr", "space_group": "Fm-3m", "share_of_atoms": 0.083, "formation_energy_eV_per_atom": -1.736, "structure_is_from": "the Materials Project"}], "energy_above_that_mixture_meV_per_atom": 100}, "notes_on_the_results": {"notes": ["DFT reaches this structure both by itself and after a learned potential has taken the relaxation's first steps. No distortion of lower symmetry was looked for, except any that an order of spins or orbitals brings, so the crystal may be unstable against one.", "With a gap as narrow as this crystal's, r²SCAN+rVV10 can put the wrong valley lowest, as it does in Ge.", "Through its 4 Br, Li shares an edge with 1 Li, and corners with 4 In and 2 Pa. Through its 6 Br, In shares edges with 2 Pa, and corners with 8 Li. Through its 6 Br, Pa shares edges with 2 In, and corners with 4 Li.", "The formation energy is relative to bcc Li, fcc In, tetragonal Pa and solid Br₂.", "No moments survive from a start with parallel spins.", "The band gap is indirect, from the zone-boundary point k = (0, 0.5, 0.5) to the zone-boundary point k = (0.5, 0, −0.5). The least direct gap lies at the zone-boundary point k = (0, 0.5, 0.5). Here k is in the reciprocal axes of the conventional cell.", "Spin–orbit coupling changes the gap by at most a third, and on average narrows the direct gaps by under a third of the least one, so the bands are taken not to be inverted by it."]}, "run_times": {"relaxation_and_ground_state": ["The learned potential PET-MAD, first guess at the structure, which DFT may not use (12 atoms): 11 s on 4 vCPUs (AMD EPYC).", "r²SCAN+rVV10 single point, 3 runs (12 atoms): from 7 s (36 k-points) to 11 s (24 k-points, spin-polarised) on 4 vCPUs (AMD EPYC), summing to 26 s.", "r²SCAN+rVV10 single point, 3 runs (12 atoms): from 5 s (100 k-points) to 7 s (128 k-points) on 16 vCPUs (AMD EPYC), summing to 18 s.", "r²SCAN+rVV10 relaxation, 2 runs (12 atoms): 7 s (24 k-points, 6 steps) and 13 s (60 k-points, 10 steps) on 16 vCPUs (AMD EPYC).", "r²SCAN+rVV10 single point with band energies, 2 runs (12 atoms, 60 k-points): 5 s (bands at 40 k-points) and 10 s (bands at 116 k-points) on 16 vCPUs (AMD EPYC).", "r²SCAN+rVV10+SOC single point with band energies, 2 runs (12 atoms, 36 k-points): 8 s (bands at 12 k-points) and 11 s (with a search for the band edges over many further k-points) on 16 vCPUs (AMD EPYC).", "Together these used 22 vCPU-minutes."]}}